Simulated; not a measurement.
{"formula": "C12H14O4S3", "space_group": "P-1", "property": "spin–orbit splittings at the band edges", "method": {"name": "r²SCAN with spin–orbit coupling", "program": "dft", "known_error": "In our tests on 11 semiconductors with no atom heavier than tellurium, r²SCAN's split-off energies were typically 5% under the measured ones (in Carrier and Wei, arXiv:cond-mat/0403409), while its gaps are usually too narrow, and its spin splittings have had only one test against measurement (Sakano et al., arXiv:1205.3005)."}, "notes": ["The bands, and so the gap, were made self-consistent with spin–orbit coupling, with no atom moved.", "The crystal has an inversion, which with time reversal keeps every level twofold, so no band's spins are split.", "Coordinates of k are in the reciprocal axes of the conventional cell.", "The remaining notes are on the crystal's structure and ground state.", "In a crystal of molecules, the gap in r²SCAN+rVV10 was typically 35 to 45% narrower than by G₀W₀ in our tests."], "structure": {"cell": {"a": 7.171, "b": 8.544, "c": 11.456, "alpha": 83.34, "beta": 90.24, "gamma": 68.6}, "sites": [["C", "2i", 0.0379, 0.0314, 0.1547], ["C", "2i", 0.1648, 0.0228, 0.2631], ["C", "2i", 0.177, 0.293, 0.7253], ["C", "2i", 0.2112, 0.5493, 0.598], ["C", "2i", 0.2021, 0.1285, 0.7126], ["C", "2i", 0.2157, 0.3829, 0.6202], ["C", "2i", 0.2505, 0.6078, 0.4871], ["C", "2i", 0.266, 0.2794, 0.5281], ["C", "2i", 0.2944, 0.5052, 0.3963], ["C", "2i", 0.3047, 0.3395, 0.416], ["C", "2i", 0.3149, 0.3312, 0.9482], ["C", "2i", 0.4786, 0.3783, 0.8883], ["H", "2i", 0.0112, 0.1476, 0.0944], ["H", "2i", 0.0922, 0.1291, 0.3122], ["H", "2i", 0.1016, 0.9226, 0.1068], ["H", "2i", 0.1962, 0.9042, 0.3207], ["H", "2i", 0.1803, 0.6294, 0.6673], ["H", "2i", 0.2504, 0.7354, 0.4718], ["H", "2i", 0.2594, 0.4002, 0.0234], ["H", "2i", 0.3076, 0.0291, 0.2349], ["H", "2i", 0.3236, 0.5542, 0.3097], ["H", "2i", 0.3421, 0.2599, 0.3462], ["H", "2i", 0.3611, 0.1957, 0.9763], ["H", "2i", 0.426, 0.5123, 0.8532], ["H", "2i", 0.3967, 0.6492, 0.0482], ["H", "2i", 0.536, 0.3023, 0.8168], ["O", "2i", 0.0147, 0.5693, 0.8234], ["O", "2i", 0.0375, 0.6892, 0.0896], ["O", "2i", 0.3041, 0.8079, 0.7546], ["O", "2i", 0.3079, 0.9639, 0.9241], ["S", "2i", 0.0951, 0.3878, 0.8559], ["S", "2i", 0.2105, 0.9535, 0.8163], ["S", "2i", 0.2698, 0.0781, 0.5732]], "relaxed_in": "r²SCAN+rVV10", "starting_structure": "a measured one from the Crystallography Open Database"}, "values": {"r²SCAN_gap_without_the_coupling_eV": 2.76, "r²SCAN_gap_with_the_coupling_eV": 2.76, "valence_top_at": "near k = (0.04, 0.08, 0.5)", "conduction_bottom_at": "zone-boundary point k = (0.5, 0, −0.5)", "valence_spin_splitting_meV": 0, "valence_spin_splitting_coefficient_α_eV_Å": 0, "conduction_spin_splitting_meV": 0, "conduction_spin_splitting_coefficient_α_eV_Å": 0}, "ground_state": {"method": "r²SCAN+rVV10", "program": "dft", "energy_above_hull_meV_per_atom": 204, "magnetic_order": "none"}, "notes_on_the_results": {"notes": ["Without the coupling, neither edge is a threefold level that lies clear of the other bands, so no split-off energy is given.", "The remaining notes are on the crystal's structure and ground state.", "Its volume ends 7% smaller than in the measured structure from which it began. The calculation leaves out thermal and zero-point expansion."]}, "run_times": {"this_property": ["r²SCAN single point, 2 runs (66 atoms): 36 s (18 k-points) and 44 s (80 k-points) on 16 vCPUs (Intel Xeon).", "r²SCAN single point with band energies, 3 runs (66 atoms, 18 k-points): from 21 s (bands at 15 k-points) to 81 s (bands at 94 k-points) on 16 vCPUs (Intel Xeon), summing to 2.7 min.", "r²SCAN+SOC single point with band energies (66 atoms, 18 k-points, with a search for the band edges over many further k-points): 60 s on 16 vCPUs (Intel Xeon).", "Together these used 80 vCPU-minutes."]}}